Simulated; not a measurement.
{"formula": "Sc2MgPt4Ga", "space_group": "R-3m", "property": "plasma frequency and Fermi velocity", "method": {"name": "r²SCAN", "program": "The DFT code and BoltzTraP2 26.3.1", "known_error": "In our tests on 28 metals, its plasma frequencies missed the measured ones by 13% in the median and were mostly too high, most of all in the magnets Fe and FeSn, at 1.7 and 2.6 times the measured."}, "notes": ["BoltzTraP2 interpolated the bands from 396 irreducible k-points. The sums over the Fermi surface are at 300 K, without spin–orbit coupling. The plasma frequency is Drude's, unscreened. All electrons are taken to have one mean free path λ, which isn't calculated. Correlations that make electrons heavier are left out."], "values": {"plasma_frequency_eV": 6.09, "rms_fermi_velocity_1e5_m_per_s": 7.42, "resistivity_times_mean_free_path_1e-16_ohm_m2": 10.1}, "structure": {"cell": {"a": 4.524, "c": 22.153}, "sites": [["Sc", "6c", 0, 0, 0.2495], ["Mg", "3a", 0, 0, 0], ["Pt", "6c", 0, 0, 0.1259], ["Pt", "6c", 0, 0, 0.3766], ["Ga", "3b", 0, 0, 0.5]], "relaxed_in": "r²SCAN", "starting_structure": "a calculated one from the Alexandria database"}, "ground_state": {"method": "r²SCAN", "program": "dft", "energy_above_hull_meV_per_atom": 57, "magnetic_order": "none"}, "notes_on_the_results": {"notes": ["On their own k-mesh, these sums have 0.42 states per eV and atom at the Fermi level."]}, "run_times": {"this_property": ["r²SCAN single point with band energies, 2 runs (8 atoms, 392 k-points): 18 s (bands at 58 k-points) and 26 s (bands at 169 k-points) on 4 vCPUs (Intel Xeon).", "r²SCAN single point with band energies, 3 runs (8 atoms, 392 k-points): from 13 s to 17 s (both of those: bands at 320 k-points) on 16 vCPUs (AMD EPYC), summing to 43 s.", "BoltzTraP2, band interpolation and Boltzmann transport, 3 runs (8 atoms, 4 bands): from 7 s (58 irreducible k-points) to 9 s (396 irreducible k-points) on 4 vCPUs (Intel Xeon), summing to 25 s.", "Together these used 16 vCPU-minutes."]}}